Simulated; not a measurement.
{"formula": "LiSO3F", "space_group": "C2/m", "property": "one free layer's structure and bands, and the energy to peel it off the crystal", "method": {"name": "r²SCAN+rVV10, with HSE06 for the gap that is marked so", "program": "dft", "known_error": "In our tests its exfoliation energies lay within the wide scatter of measurements for three crystals and 35% under the one measurement for a fourth, the gaps of 11 monolayers were on average a fifth narrower than tunnelling spectra give on a substrate (which itself narrows them), and the ionisation energies of three dichalcogenides were within 0.15 eV of the usual values on a substrate, so that with the narrow gaps their affinities came out 0.4 to 0.6 eV too large, while wide-gap BN's ionisation energy was 1.5 eV too small. Those tests were all without HSE06."}, "notes": ["The layer's values leave out spin–orbit coupling.", "The shortest contact between the crystal's layers is O–F.", "The layer was relaxed with about 14 Å of vacuum between its images, keeping its symmetry, and wasn't tested for distortions or unstable vibrations. Its cell is converged to about 0.3% by its stress, with any steps made between relaxations in fixed cells.", "The space group and the ground state are the bulk crystal's, as are the sizes of the errors in the later notes, though their warnings about the method hold for the layer too.", "The remaining notes are on the crystal's structure and ground state.", "The gap in r²SCAN+rVV10 is typically 20 to 30% too narrow, by our tests."], "caution": "Some of these results are doubtful; see the notes after them.", "values": {"exfoliation_energy_meV_per_Å2": 15.0, "exfoliation_energy_meV_per_atom": 39, "layer_band_gap_eV": 7.07, "layer_gap_is_direct": true, "layer_valence_top_at": "Γ", "layer_conduction_bottom_at": "Γ", "layer_band_gap_hse06_eV": 8.05, "layer_ionisation_energy_eV": 8.44, "layer_electron_affinity_eV": 1.37, "layer_magnetic_order": "none", "layer_thickness_between_outermost_nuclei_Å": 5.88, "layer_strain_when_freed_percent": {"least": -1.2, "greatest": -1.1}, "layer_spacing_in_the_crystal_Å": 4.64, "shortest_contact_between_layers_Å": 2.91}, "structure": {"free_layer": {"layer_group_in_its_standard_setting": "c2/m11", "cell": {"a": 5.566, "b": 5.566, "gamma": 97.09}, "columns": ["element", "x", "y", "height_Å"], "atoms": [["Li", 0.192, 0.192, 0.0], ["Li", 0.808, 0.808, 0.0], ["S", 0.7106, 0.2894, -1.405], ["S", 0.2894, 0.7106, 1.405], ["O", 0.4582, 0.2101, -1.179], ["O", 0.7899, 0.5418, -1.179], ["O", 0.8715, 0.1285, -0.838], ["O", 0.1285, 0.8715, 0.838], ["O", 0.2101, 0.4582, 1.179], ["O", 0.5418, 0.7899, 1.179], ["F", 0.7425, 0.2575, -2.941], ["F", 0.2575, 0.7425, 2.941]], "relaxed_in": "r²SCAN+rVV10"}, "bulk_crystal": {"cell": {"a": 8.436, "b": 7.458, "c": 4.649, "beta": 92.42}, "sites": [["Li", "4g", 0, 0.1929, 0], ["S", "4i", 0.2915, 0, 0.2948], ["O", "4i", 0.1248, 0, 0.1994], ["O", "8j", 0.1267, 0.3361, 0.7642], ["F", "4i", 0.2839, 0, 0.6321]], "relaxed_in": "r²SCAN+rVV10", "starting_structure": "a measured one from the Crystallography Open Database"}}, "ground_state": {"method": "r²SCAN+rVV10", "program": "dft", "energy_above_hull_meV_per_atom": 0, "magnetic_order": "none"}, "notes_on_the_results": {"notes": ["Where the edges lie is less sure than the gap, since other valleys may come close.", "In HSE06, by the DFT code, at the same positions and without spin–orbit coupling, the layer's gap is 8.05 eV, direct or nearly so. The crystal's gap in HSE06 is 8.18 eV.", "The lowest empty level lies so near the vacuum's that it may be a diffuse state, which spreads out from the layer's faces. Its depth, and so the gap and the affinity, can depend much on the functional."]}, "run_times": {"this_property": ["r²SCAN+rVV10 single point, 5 runs (12 atoms): from 6 s to 13 s (both of those: 96 k-points) on 4 vCPUs (AMD EPYC), summing to 52 s.", "r²SCAN+rVV10 relaxation in a fixed cell, 5 runs (12 atoms, 16 k-points, cell with vacuum): from 7 s to 10 s (both of those: 6 steps) on 16 vCPUs (AMD EPYC), summing to 43 s.", "r²SCAN+rVV10 single point with band energies (12 atoms, 16 k-points, bands at 40 k-points, cell with vacuum): 11 s on 16 vCPUs (AMD EPYC).", "r²SCAN+rVV10 single point with band energies (12 atoms, 16 k-points, bands at 12 k-points, cell with vacuum): 9 s on 4 vCPUs (AMD EPYC).", "HSE06 single point with band energies (12 atoms, 15 k-points, bands at 1 k-point, cell with vacuum): 16 s on 16 vCPUs (AMD EPYC).", "HSE06 single point (12 atoms, 36 k-points): 6 s on 16 vCPUs (AMD EPYC).", "Together these used 24 vCPU-minutes."]}}